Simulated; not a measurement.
{"material": "amorphous Si₈₈Na₁₂ oxide", "family": "silicate glasses and oxynitrides", "design": {"base": "Si", "second": "Na", "second_percent": 12, "third": null, "third_percent": 0, "fourth": null, "fourth_percent": 0, "nitrogen": 0}, "nominal_atomic_percent": {"Na": 4.26, "O": 64.54, "Si": 31.21}, "method": "One cell of this glass, which learned potentials quenched from the melt and DFT then relaxed. One cell's values scatter about the glass's. Springs kept the hot anions from pairing. So fast a quench leaves more disorder than a real glass has, and the composition may really crystallise or unmix. VASP then calculated the cells in r²SCAN+rVV10 at one k-point, without spin. A cell counts as relaxed if no force is over 0.15 eV/Å. A learned potential proposes how the ions follow a strain or a field, and directions in which it slides are pinned. That can leave one cell's modulus a fifth too high. The moduli are Voigt's averages, an upper bound. Neighbours are counted within 1.32 times the cation's usual distance to its three nearest anions, and their means are over the cations. The mean bond length averages each kind of bond's median. The formation energy is from the elements' crystals and molecules, whose runs had their own cutoff and k-meshes, with no correction. The electrons' responses are plain r²SCAN's. The spectrum is of independent electrons on a finer mesh, with the empty bands raised by HSE06's shift. Tauc's line is fitted where α is 30,000 to 200,000 per cm, and no gap is given where it ends well below the cells' lowest transitions. The index is at 633 nm, from ε∞ in a finite field, with that spectrum's dispersion.", "check_against_measurements": {"summary": "Against measurements on dense films and bulk glasses of oxides and oxynitrides, this method's mean error, and its root-mean-square error in a change, were: density 1% low and 5% (45 cases); Young's modulus 18% low and 21% (29 cases); index 1% high and 3% (34 cases); dielectric constant κ 3% low and 37% (76 cases); Tauc gap 13% low and 23% (31 cases, and 1 with no value). Over amorphous materials of all sorts, they were 1% high and 2% for 50 bond lengths, and 1% high and 13% for 53 coordination numbers. No formation energy or thermal conductivity was compared.", "properties": {"density": {"bar": "met", "least_change_taken_as_resolved": "12%"}, "Young's modulus": {"bar": "missed, with an error in a change of 21% (23% among films), against a bar of 11% and 64% for predicting no change", "least_change_taken_as_resolved": "26%"}, "refractive index": {"bar": "missed, with an error in a change of 4.1% among films, against a bar of 3.5% and 19% for predicting no change", "least_change_taken_as_resolved": "7%"}, "dielectric constant κ": {"bar": "missed, with an error in a change of 37% (45% among films), against a bar of 15% and 90% for predicting no change", "least_change_taken_as_resolved": "45%"}, "Tauc gap": {"bar": "missed, with an error in a change of 23%, against a bar of 9% and 39% for predicting no change", "least_change_taken_as_resolved": "26%"}, "mean bond length": {"bar": "missed, with an error in a change of 2.7% among films, against a bar of 2% and 22% for predicting no change", "least_change_taken_as_resolved": "4%"}, "mean coordination number": {"bar": "missed, with an error in a change of 13% (15% among films), against a bar of 10% and 69% for predicting no change", "least_change_taken_as_resolved": "17%"}}}, "atoms_in_the_cell": {"Na": 4, "O": 64, "Si": 31}, "density_g_per_cm3": 2.199, "youngs_modulus_gpa": 53.338, "mean_coordination": 4.086, "mean_bond_length_angstrom": 1.742, "formation_energy_ev_per_atom": -2.919, "static_dielectric_constant": 4.874, "refractive_index": 1.455, "tauc_gap_ev": 7.27, "bulk_modulus_gpa": 33.499, "shear_modulus_gpa": 21.601, "electronic_dielectric_constant": 2.092, "hse06_gap_between_levels_at_gamma_ev": 5.022, "failures": [], "structure_from_the_learned_potential": {"cubic_cell_side_angstrom": 11.457, "positions_angstrom": {"Na": [[5.337, 2.152, 10.001], [5.118, 1.45, 2.332], [10.019, 2.734, 4.539], [6.591, 9.844, 0.795]], "O": [[6.642, 8.492, 3.276], [8.712, 10.424, 9.387], [2.025, 11.043, 4.402], [5.808, 2.688, 6.672], [3.713, 4.409, 6.366], [1.681, 9.731, 2.17], [9.103, 7.629, 3.693], [2.74, 6.23, 4.682], [10.676, 5.863, 2.296], [1.729, 9.059, 10.114], [3.552, 8.89, 0.501], [11.153, 3.152, 2.235], [9.37, 6.038, 7.202], [10.087, 1.216, 0.865], [4.469, 0.6, 8.359], [8.706, 10.126, 0.564], [2.883, 0.617, 2.115], [0.147, 10.846, 8.963], [2.428, 6.781, 7.161], [6.636, 0.443, 5.74], [7.532, 1.115, 8.066], [10.574, 8.892, 10.354], [0.129, 6.645, 6.013], [6.033, 5.203, 4.48], [3.42, 1.815, 6.19], [4.884, 6.698, 6.285], [0.346, 0.593, 2.687], [6.097, 3.927, 2.143], [8.17, 3.038, 1.168], [8.949, 3.756, 8.29], [10.786, 1.812, 8.084], [9.866, 5.247, 4.674], [1.368, 8.897, 5.792], [1.557, 4.787, 2.799], [7.841, 9.601, 5.368], [1.258, 1.787, 0.494], [2.241, 7.167, 2.152], [0.362, 8.275, 8.102], [7.63, 5.844, 9.241], [8.382, 2.472, 5.848], [6.04, 10.01, 7.514], [8.222, 5.247, 2.749], [2.89, 10.747, 6.831], [11.416, 4.3, 9.097], [5.575, 10.794, 2.493], [6.916, 5.071, 6.955], [7.469, 5.52, 0.309], [10.989, 4.03, 6.586], [9.952, 3.28, 10.821], [6.284, 11.186, 9.9], [4.617, 3.105, 4.222], [9.86, 5.906, 10.637], [4.021, 2.087, 0.261], [8.168, 7.96, 10.659], [5.244, 9.813, 5.04], [0.407, 11.398, 6.441], [2.775, 11.285, 11.036], [8.095, 1.408, 10.556], [1.87, 1.26, 8.224], [4.015, 8.707, 3.089], [4.081, 5.315, 2.684], [0.477, 4.774, 0.285], [7.364, 7.151, 5.512], [4.223, 9.65, 9.518]], "Si": [[3.426, 6.009, 6.138], [7.766, 8.266, 4.417], [10.47, 5.521, 6.143], [6.469, 10.328, 5.952], [8.202, 5.156, 7.913], [7.51, 4.467, 1.541], [9.46, 6.082, 3.343], [6.289, 6.034, 5.831], [0.244, 4.668, 1.889], [9.057, 9.4, 10.702], [5.191, 4.402, 3.388], [0.019, 1.684, 1.529], [5.238, 10.651, 8.767], [2.655, 5.929, 3.099], [0.398, 0.603, 7.945], [1.094, 7.661, 6.81], [1.632, 10.48, 5.84], [1.73, 11.205, 2.843], [5.363, 9.565, 3.427], [4.447, 3.023, 5.873], [10.528, 3.408, 8.031], [2.8, 1.161, 0.538], [3.18, 0.779, 7.399], [3.063, 9.749, 10.665], [9.055, 2.189, 0.113], [2.876, 8.645, 1.964], [8.297, 6.362, 10.617], [0.315, 9.28, 9.379], [7.776, 0.277, 9.426], [10.82, 4.61, 10.575], [7.204, 1.747, 6.548]]}}, "structure_relaxed_by_dft": {"cubic_cell_side_angstrom": 11.447, "positions_angstrom": {"Na": [[5.341, 2.147, 9.999], [5.109, 1.452, 2.349], [10.018, 2.744, 4.533], [6.578, 9.858, 0.775]], "O": [[6.63, 8.478, 3.269], [8.699, 10.403, 9.355], [2.043, 11.033, 4.405], [5.8, 2.688, 6.662], [3.716, 4.416, 6.357], [1.67, 9.722, 2.174], [9.105, 7.635, 3.674], [2.748, 6.235, 4.675], [10.665, 5.859, 2.275], [1.721, 9.063, 10.116], [3.545, 8.883, 0.506], [11.133, 3.15, 2.229], [9.361, 6.029, 7.194], [10.082, 1.203, 0.867], [4.472, 0.603, 8.366], [8.694, 10.146, 0.543], [2.889, 0.609, 2.116], [0.13, 10.833, 8.967], [2.427, 6.777, 7.163], [6.621, 0.449, 5.738], [7.509, 1.117, 8.065], [10.553, 8.868, 10.348], [0.132, 6.635, 6.01], [6.006, 5.204, 4.472], [3.409, 1.819, 6.2], [4.887, 6.71, 6.28], [0.351, 0.598, 2.702], [6.094, 3.915, 2.142], [8.176, 3.049, 1.155], [8.937, 3.751, 8.29], [10.773, 1.807, 8.09], [9.861, 5.247, 4.657], [1.374, 8.885, 5.787], [1.545, 4.775, 2.814], [7.833, 9.594, 5.359], [1.262, 1.782, 0.501], [2.232, 7.153, 2.144], [0.362, 8.266, 8.1], [7.615, 5.84, 9.228], [8.383, 2.472, 5.856], [6.04, 10.004, 7.508], [8.207, 5.256, 2.744], [2.895, 10.735, 6.839], [11.412, 4.303, 9.077], [5.56, 10.781, 2.48], [6.909, 5.063, 6.938], [7.451, 5.521, 0.308], [10.974, 4.016, 6.568], [9.97, 3.261, 10.806], [6.283, 11.17, 9.904], [4.601, 3.096, 4.213], [9.843, 5.886, 10.63], [4.033, 2.097, 0.283], [8.151, 7.955, 10.646], [5.239, 9.805, 5.033], [0.416, 11.386, 6.442], [2.792, 11.284, 11.023], [8.098, 1.408, 10.542], [1.868, 1.25, 8.236], [4.001, 8.693, 3.096], [4.069, 5.299, 2.664], [0.495, 4.766, 0.279], [7.375, 7.136, 5.489], [4.221, 9.637, 9.51]], "Si": [[3.43, 6.017, 6.135], [7.767, 8.263, 4.402], [10.459, 5.512, 6.129], [6.464, 10.321, 5.945], [8.188, 5.149, 7.902], [7.5, 4.466, 1.538], [9.456, 6.085, 3.326], [6.286, 6.033, 5.819], [0.246, 4.662, 1.881], [9.039, 9.392, 10.685], [5.179, 4.392, 3.379], [0.02, 1.677, 1.534], [5.24, 10.64, 8.765], [2.649, 5.919, 3.095], [0.394, 0.598, 7.95], [1.093, 7.653, 6.807], [1.641, 10.468, 5.84], [1.733, 11.195, 2.849], [5.352, 9.551, 3.419], [4.437, 3.023, 5.867], [10.515, 3.403, 8.021], [2.809, 1.164, 0.544], [3.179, 0.781, 7.407], [3.063, 9.743, 10.658], [9.059, 2.184, 0.113], [2.865, 8.634, 1.967], [8.282, 6.355, 10.605], [0.305, 9.267, 9.38], [7.773, 0.274, 9.419], [10.823, 4.604, 10.56], [7.194, 1.751, 6.547]]}}, "run_times": ["melt and quench on the learned potential PET-MAD-S 1.6 (with VASP's single points, to correct its pressure), 5 runs (99 atoms): 3,536 to 7,192 s each on 4 vCPUs (AMD EPYC, Intel Xeon).", "r²SCAN+rVV10 relaxation in VASP, 6 runs (99 to 102 atoms): 527 to 3,554 s each on 16 vCPUs (AMD EPYC).", "r²SCAN response to a field in VASP, 4 runs (99 atoms): 1,320 to 2,521 s each on 16 vCPUs (AMD EPYC).", "r²SCAN response to a field in VASP (again, by damped steps, as the Born charges had missed their sum rule), 3 runs (99 atoms): 953 to 2,327 s each on 16 vCPUs (AMD EPYC, Intel Xeon).", "r²SCAN+rVV10 force constants in VASP, 4 runs (99 atoms): 998 to 1,374 s each on 16 vCPUs (AMD EPYC, Intel Xeon).", "r²SCAN+rVV10 elastic constants in VASP, 6 runs (99 to 102 atoms): 1,428 to 3,071 s each on 16 vCPUs (AMD EPYC, Intel Xeon).", "HSE06 levels in VASP, 4 runs (99 atoms): 138 to 206 s each on 16 vCPUs (AMD EPYC, Intel Xeon).", "r²SCAN optical spectrum in VASP, 4 runs (99 atoms): 458 to 613 s each on 16 vCPUs (AMD EPYC, Intel Xeon).", "melt and quench on the learned potential PET-MAD-S 1.6 (102 atoms): 4,654 s on 4 vCPUs (AMD EPYC)."]}